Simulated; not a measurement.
{"formula": "Mg3NiO4", "space_group": "Cmmm", "property": "shifts of the vibrations at Γ with pressure", "method": {"name": "harmonic modes at Γ, from force constants by displacements in r²SCAN+U, in cells with 2% less and more volume, with the shape and atoms relaxed, in the same magnetic order", "program": "The DFT code, with our own scripts for the modes and their slopes", "known_error": "We haven't tested a magnet's slopes against measurement, but in 14 insulators without moments, half of 62 measured slopes, all under 10 cm⁻¹ per GPa, were met within 0.4."}, "notes": ["A Grüneisen parameter is −d ln ν/d ln V, and a slope is that times the frequency over the bulk modulus, both at zero pressure and 0 K.", "Polar modes are taken at their transverse frequencies.", "In our tests, two codes' Grüneisen parameters differed by up to 0.15 for lines above 170 cm⁻¹, and mostly by up to 0.4 for those from 90 to 150, and none under 90 was compared.", "The remaining notes are on the crystal's structure and ground state.", "In our tests on oxides of divalent Mn or Ni, the gap in r²SCAN with a U was mostly too narrow, by up to 1.8 eV.", "r²SCAN+U can choose the wrong magnetic order, or give one to a crystal that really has none."], "values": {"highest_mode_slope_cm-1_per_GPa": 4.0, "highest_mode_gruneisen_parameter": 1.2, "least_gruneisen_parameter_of_modes_from_50_cm-1": 1.01, "modes": [{"frequency_cm-1": 219, "symmetry": "B1u", "allowed_in": "infrared", "gruneisen_parameter": 1.52, "slope_cm-1_per_GPa": 1.9, "kinetic_energy_and_motion": "Ni 64%, Mg 28%"}, {"frequency_cm-1": 241, "symmetry": "B3u", "allowed_in": "infrared", "gruneisen_parameter": 1.15, "slope_cm-1_per_GPa": 1.6, "kinetic_energy_and_motion": "Ni 52%, Mg 38%"}, {"frequency_cm-1": 244, "symmetry": "B2u", "allowed_in": "infrared", "gruneisen_parameter": 1.97, "slope_cm-1_per_GPa": 2.7, "kinetic_energy_and_motion": "Ni 53%, Mg 43%"}, {"frequency_cm-1": 264, "symmetry": "B3u", "allowed_in": "infrared", "gruneisen_parameter": 1.62, "slope_cm-1_per_GPa": 2.4, "kinetic_energy_and_motion": "Mg 93%"}, {"frequency_cm-1": 277, "symmetry": "Au", "allowed_in": "neither Raman nor infrared", "gruneisen_parameter": 2.1, "slope_cm-1_per_GPa": 3.3, "kinetic_energy_and_motion": "Mg 100%"}, {"frequency_cm-1": 288, "symmetry": "B1u", "allowed_in": "infrared", "gruneisen_parameter": 1.11, "slope_cm-1_per_GPa": 1.8, "kinetic_energy_and_motion": "Mg 87%"}, {"frequency_cm-1": 362, "symmetry": "B3g", "allowed_in": "Raman", "gruneisen_parameter": 1.95, "slope_cm-1_per_GPa": 4.0, "kinetic_energy_and_motion": "O 100%; stretches Mg–O"}, {"frequency_cm-1": 368, "symmetry": "Ag", "allowed_in": "Raman", "gruneisen_parameter": 2.17, "slope_cm-1_per_GPa": 4.5, "kinetic_energy_and_motion": "O 100%; stretches Ni–O and Mg–O"}, {"frequency_cm-1": 368, "symmetry": "B1g", "allowed_in": "Raman", "gruneisen_parameter": 1.91, "slope_cm-1_per_GPa": 4.0, "kinetic_energy_and_motion": "O 100%; stretches Mg–O"}, {"frequency_cm-1": 372, "symmetry": "B2g", "allowed_in": "Raman", "gruneisen_parameter": 2.12, "slope_cm-1_per_GPa": 4.5, "kinetic_energy_and_motion": "O 100%; stretches Ni–O and Mg–O"}, {"frequency_cm-1": 378, "symmetry": "B2u", "allowed_in": "infrared", "gruneisen_parameter": 1.54, "slope_cm-1_per_GPa": 3.3, "kinetic_energy_and_motion": "Mg 73%"}, {"frequency_cm-1": 396, "symmetry": "B3u", "allowed_in": "infrared", "gruneisen_parameter": 2.34, "slope_cm-1_per_GPa": 5.2, "kinetic_energy_and_motion": "O 65%, Mg 30%; stretches Mg–O"}, {"frequency_cm-1": 404, "symmetry": "B1u", "allowed_in": "infrared", "gruneisen_parameter": 2.37, "slope_cm-1_per_GPa": 5.4, "kinetic_energy_and_motion": "O 63%, Mg 33%; stretches Mg–O"}, {"frequency_cm-1": 414, "symmetry": "B2u", "allowed_in": "infrared", "gruneisen_parameter": 2.14, "slope_cm-1_per_GPa": 5.0, "kinetic_energy_and_motion": "O 50%, Mg 49%; stretches Mg–O"}, {"frequency_cm-1": 448, "symmetry": "B3u", "allowed_in": "infrared", "gruneisen_parameter": 2.06, "slope_cm-1_per_GPa": 5.2, "kinetic_energy_and_motion": "O 84%; stretches Mg–O"}, {"frequency_cm-1": 453, "symmetry": "B1u", "allowed_in": "infrared", "gruneisen_parameter": 2.08, "slope_cm-1_per_GPa": 5.3, "kinetic_energy_and_motion": "O 84%; stretches Mg–O"}, {"frequency_cm-1": 477, "symmetry": "B3u", "allowed_in": "infrared", "gruneisen_parameter": 1.01, "slope_cm-1_per_GPa": 2.7, "kinetic_energy_and_motion": "Mg 88%"}, {"frequency_cm-1": 516, "symmetry": "B2u", "allowed_in": "infrared", "gruneisen_parameter": 1.33, "slope_cm-1_per_GPa": 3.9, "kinetic_energy_and_motion": "Mg 74%, O 24%; stretches Mg–O"}, {"frequency_cm-1": 547, "symmetry": "B2u", "allowed_in": "infrared", "gruneisen_parameter": 1.06, "slope_cm-1_per_GPa": 3.3, "kinetic_energy_and_motion": "O 76%, Mg 23%"}, {"frequency_cm-1": 568, "symmetry": "B1g", "allowed_in": "Raman", "gruneisen_parameter": 1.12, "slope_cm-1_per_GPa": 3.6, "kinetic_energy_and_motion": "O 100%; stretches Mg–O"}, {"frequency_cm-1": 584, "symmetry": "Ag", "allowed_in": "Raman", "gruneisen_parameter": 1.2, "slope_cm-1_per_GPa": 4.0, "kinetic_energy_and_motion": "O 100%; stretches Ni–O and Mg–O"}], "bulk_modulus_GPa": 178, "percent_change_of_axes_for_1_percent_of_volume": {"a": 0.34, "b": 0.33, "c": 0.33}}, "structure": {"cell": {"a": 5.927, "b": 8.39, "c": 2.973}, "sites": [["Mg", "2a", 0, 0, 0], ["Mg", "4f", 0.25, 0.25, 0.5], ["Ni", "2b", 0.5, 0, 0], ["O", "4h", 0.2478, 0, 0.5], ["O", "4i", 0, 0.2484, 0]], "relaxed_in": "r²SCAN+U (U = 2.4 eV on Ni)", "starting_structure": "a calculated one from the Open Quantum Materials Database"}, "ground_state": {"method": "r²SCAN+U", "program": "dft", "energy_above_hull_meV_per_atom": 8, "magnetic_order": "antiferromagnetic"}, "notes_on_the_results": {"notes": ["A separate calculation of its harmonic spectrum, by frozen waves, found no imaginary mode at its own wavevectors.", "The remaining notes are on the crystal's structure and ground state.", "The crystal lies 8 meV per atom above another structure of this formula, one from the Materials Project in space group Pm-3m."]}, "run_times": {"this_property": ["r²SCAN+U relaxation in a fixed cell, 6 runs (16 atoms, 270 k-points, spin-polarised): from 11 s to 17 s (both of those: 3 steps) on 16 vCPUs (AMD EPYC), summing to 85 s.", "r²SCAN+U finite-difference Γ-point phonons with their ground state, 3 runs (16 atoms, 60 k-points, spin-polarised): 45 s to 2.0 min each on 16 vCPUs, summing to 3.7 min.", "Together these used 82 vCPU-minutes."]}}